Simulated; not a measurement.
{"property": "adsorption energy", "adsorbate": "OH", "adsorbate_name": "hydroxyl radical", "adsorbate_formula": "HO", "surface": "bare C54-TiSi₂(001)", "series": ["Adsorption of OHx on bare C54-TiSi₂(001), changing the number of H", "Adsorption of the radicals CH3, NH2, OH and F on bare C54-TiSi₂(001), changing the element", "Adsorption of OH on bare silicides and aluminides, changing the compound"], "definition": "The energy of the slab with one adsorbate, less those of the relaxed clean slab and the free adsorbate, so that a negative one means binding. It has no zero-point, thermal or spin–orbit term.", "method": "Plane-wave PAW DFT, with a dipole correction and Gaussian smearing of 0.2 eV, extrapolated to none. r²SCAN+rVV10 relaxed the slabs at a cutoff of 570 eV with a shifted 2×2 mesh, and their energies are single points with a Γ-centred 3×3 mesh. rev-vdW-DF2, vdW-DF2, optB88-vdW and RPBE each relaxed the lowest structure and its references again, with no search of its own (so a looser form may be lower in it) and with the slab scaled to its own lattice, at 510 eV (570 for vdW-DF2 and optB88-vdW). The free adsorbate is in a box, at Γ with 0.01 eV of smearing. The DFT code's cutoffs are the middle of a smooth edge, and its single points have its search for lower electronic states. The slab's runs have no spin, and that with the adsorbate was tested for a magnetic state.", "slab": "The slab was cut from the bulk crystal, with 4 atomic layers. The lowest 2 are held at the bulk's places. Its cell has 32 Ti and 64 Si, and one adsorbate on one side, which is 0.64 per nm².", "search": "The learned potential PET-MAD with D3 and another learned potential proposed poses from 208 starts and 24 further moves. DFT took a few steps in 10 trials, and went on to relax 3. The search was for the whole molecule, and didn't look for its reactions, whose products may lie much lower. Starts were put in contact, so a barrier may lie between the gas and a structure here.", "known_errors": "This sort of face wasn't checked against measurements. On others r²SCAN+rVV10 mostly bound small adsorbates too strongly, with mean errors of 23% for atoms, radicals and CO on bare metals, 31% for other molecules there and 41% on bare conducting compounds. Against the RPA on its own structures, on Cu, Ru, Mo and TiN, r²SCAN+rVV10 bound molecules more strongly by 0.42 eV on average (44%, in 38 cases), and atoms and radicals by 0.45 eV (12%, in 17). rev-vdW-DF2 did so by 21% and 13%. In 70 random cases, two searches that were at least as thorough as this one differed by over 0.05 eV in five (by up to 1.2 eV, or about 50%), and in a sixth only one of them found a minimum with the molecule whole. So a lower structure is missed in a few per cent or more. In 25 cases, 1.3 to 2 times the area moved the energy by 0.02 eV on average (1%), and 0.19 at most. On ten metallic faces two more held layers moved CO's and O's energies by 0.06 eV on average (2%), and by 0.13 at most.", "notes": ["This four-layer slab takes a slight (2×1) distortion, which is calculated and not a measured one.", "The energies here count from a higher, metastable form."], "adsorption_energy_eV": {"r²SCAN+rVV10": -4.37, "rev-vdW-DF2": -4.48, "vdW-DF2": null, "optB88-vdW": -4.46, "RPBE": -4.01}, "why_null": {"vdW-DF2": "The slab doesn't keep its form in that functional, where atoms of the clean one moved by up to 1.1 Å."}, "agreement": "The 4 functionals agree on the sign. They span 0.47 eV, or 11% of r²SCAN+rVV10's value.", "in_r²SCAN+rVV10": {"geometry": {"about": "A bond here is a distance within 0.4 Å of the sum of two covalent radii, or 0.3 Å with H.", "binding": "Its O is bonded to 1 Ti of the surface.", "bonds_to_the_surface": {"adsorbate O to surface Ti": {"ang": [1.82], "bond_index_ICOBI": [0.97]}}, "height_of_its_lowest_O_over_the_outermost_Si_and_Ti_ang": 2.02, "its_most_changed_bonds_free_and_adsorbed_ang": {"O–H": [[0.973, 0.958]]}, "largest_move_in_the_slab_but_for_H_ang": {"Si": 0.31}, "shortest_distance_to_its_periodic_images_ang": 12.01}, "parts_of_the_energy_eV": {"straining_the_slab": 0.3, "straining_the_adsorbate": 0.01, "joining_the_two_in_those_shapes": -4.68}, "rVV10's_term_within_the_whole_eV": -0.08, "bader_charges_e": {"net_on_the_adsorbate's_atoms": -0.6, "at_its_closest_bonds_before_and_after": {"adsorbate O": [-0.56, -1.2], "surface Ti": [1.23, 1.53]}}, "dipole_of_the_free_adsorbate_debye": 1.64, "work_function_clean_and_covered_eV": [3.84, 3.79], "d_band_centre_of_the_clean_site_from_the_fermi_level_eV": {"Ti": 0.96}, "moments_muB": {"free_adsorbate": 1.0, "clean_slab": 0.0, "slab_with_the_adsorbate": 0.0, "of_which_on_the_adsorbate_by_hirshfeld": 0.0}, "vibrations": {"about": "Harmonic and unscaled. The slab is fixed but for atoms bonded to the adsorbate (unless 6.5 or more times as heavy as their partner), so some modes are partly the slab's. The zero-point change is with all of it fixed. The adsorbed list has only modes with over 12% of their kinetic energy on the adsorbate. Modes against the surface are rough, and those under 100 cm⁻¹ aren't listed.", "free_per_cm": [3716], "adsorbed_per_cm": [3887, 683, 282, 227, 205, 169, 129], "change_of_zero_point_energy_on_adsorption_eV": 0.09}, "other_relaxed_structures": [{"binding": "Its O is bonded to 1 Si and 1 Ti of the surface.", "closest_bonds": ["adsorbate O to surface Ti, 2.19 Å", "adsorbate O to surface Si, 1.81 Å"], "energy_from_the_same_zero_eV": -4.31}], "structure": {"about": "In Å, from the slab's nearest atom, with z along the outward normal.", "cell_ang": [[12.547, 0.0, 0.0], [-1.763, 12.492, 0.0], [0.0, 0.0, 23.0]], "adsorbate": ["O 0.09 -0.05 1.82", "H 0.11 -0.69 2.54"], "nearest_atoms_of_the_slab": ["Ti 0.00 0.00 0.00", "Si 0.91 -2.71 -0.14", "Si -0.86 2.50 -0.23", "Si 2.77 -0.70 -0.25", "Si -1.72 -2.16 -0.26", "Si 1.71 2.36 -0.26", "Si -2.89 0.66 -0.25", "Si 0.45 -1.29 -2.29", "Si -0.49 1.31 -2.33", "Ti 2.21 0.82 -2.26"]}}, "as_the_other_functionals_relaxed_it": {"rev-vdW-DF2": {"lattice_longer_by_percent": 0.6, "bond_from_its_O_to_Ti_ang": 1.82}, "optB88-vdW": {"lattice_longer_by_percent": 1.0, "bond_from_its_O_to_Ti_ang": 1.83}, "RPBE": {"lattice_longer_by_percent": 1.3, "bond_from_its_O_to_Ti_ang": 1.85}}, "orbital_levels_from_the_vacuum_eV": {"about": "An empty level within 1.2 eV of the vacuum is left out.", "r²SCAN+rVV10": {"free_adsorbate": {"highest_filled": -7.69, "lowest_empty": -5.34}}}, "runs_below": "They are those on the slab with its adsorbate, and any that ran out of memory. The references' had like inputs, and are left out with their warnings. The first steps were stopped after six on purpose, which the DFT code can call a failure.", "run_times": ["relaxations with a learned potential, and not DFT (98 atoms): 23 s on one shared H100.", "search for poses with the learned potential PET-MAD-S 1.6.0 and D3 (98 atoms): 456 s on 16 vCPUs (Intel Xeon).", "r²SCAN+rVV10 first steps from several poses in the DFT code, 3 runs (98 atoms): 245 to 787 s each on 8 vCPUs (AMD EPYC).", "r²SCAN+rVV10 relaxation, 2 runs (98 atoms): 67 to 105 s each on 8 vCPUs (AMD EPYC).", "r²SCAN+rVV10 forces at displaced structures, for vibrations, in the DFT code (98 atoms): 886 s on 8 vCPUs (AMD EPYC).", "r²SCAN+rVV10 single point (98 atoms): 1,413 s on 16 vCPUs (AMD EPYC).", "r²SCAN+rVV10 single point (98 atoms): 325 s on 8 vCPUs (AMD EPYC).", "run in the DFT code that needed more memory: 457 s on 8 vCPUs (AMD EPYC).", "rev-vdW-DF2 relaxation (98 atoms): 120 s on 8 vCPUs (AMD EPYC).", "rev-vdW-DF2 single point (98 atoms): 78 s on 8 vCPUs (AMD EPYC).", "vdW-DF2 relaxation (98 atoms): 346 s on 8 vCPUs (AMD EPYC).", "vdW-DF2 single point (98 atoms): 89 s on 8 vCPUs (AMD EPYC).", "optB88-vdW relaxation (98 atoms): 132 s on 8 vCPUs (AMD EPYC).", "optB88-vdW single point (98 atoms): 92 s on 8 vCPUs (AMD EPYC).", "RPBE relaxation (98 atoms): 92 s on 8 vCPUs (AMD EPYC).", "RPBE single point (98 atoms): 82 s on 8 vCPUs (AMD EPYC)."]}